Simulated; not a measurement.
{"formula": "ScRuIn5", "space_group": "P4/mmm", "property": "Mössbauer parameters", "of": {"nucleus": "99Ru"}, "method": {"name": "r²SCAN", "program": "dft", "known_error": "In our tests its isomer shifts missed 11 measured ones by 0.06 mm/s on average, of a range of 1.9."}, "notes": ["The parameters are for atoms at rest. Velocities are for the γ ray of 89.4 keV. The coupling is eQVzz, for the excited level's tabulated quadrupole moment Q of +231 mb (Stone, IAEA, INDC(NDS)-0833, 2021).", "The isomer shift is against Ru metal, from the density at the nucleus by a straight line that is fitted to the measured shifts of 11 sites. Four of those are complex ions, which we calculated in salts of our own choice. We haven't compared this nucleus's calculated couplings with measured ones.", "Spin–orbit coupling is left out, which can move the gradients at and beside In. In our tests it moved some heavy elements' by next to nothing, and Bi's in Bi₂Se₃ by over half."], "caution": "Some of these results are doubtful; see the notes after them.", "values": {"sites": {"Ru": {"isomer_shift_mm_per_s": -0.61, "quadrupole_coupling_mm_per_s": 0.15, "Vzz_1e21_V_per_m2": 1.98, "asymmetry": 0, "Vzz_axis": "along c"}}}, "structure": {"cell": {"a": 4.563, "c": 7.348}, "sites": [["Sc", "1a", 0, 0, 0], ["Ru", "1b", 0, 0, 0.5], ["In", "1c", 0.5, 0.5, 0], ["In", "4i", 0, 0.5, 0.2969]], "relaxed_in": "r²SCAN", "starting_structure": "a calculated one from the Alexandria database"}, "ground_state": {"method": "r²SCAN", "program": "dft", "energy_above_hull_meV_per_atom": 24, "magnetic_order": "none"}, "notes_on_the_results": {"notes": ["At Ru, a coarser mesh of k-points changes the quadrupole coupling by 0.01 mm/s.", "By Löwdin's projections, Ru's d orbitals hold 7.70 electrons, and dxy + dx²−y² − (dxz + dyz)/2 − dz² is +0.07, with z along the axis of Vzz. These counts move charge from anions to cations, so they compare only between sites with like neighbours, and to about 0.03 electron. A positive imbalance makes Vzz more positive, but uneven p orbitals, which aren't counted, often outweigh it."]}, "run_times": {"this_property": ["r²SCAN single point with electric field gradients (7 atoms, 2,592 k-points): 11 s on 16 vCPUs (AMD EPYC).", "r²SCAN single point with electric field gradients (7 atoms, 1,210 k-points): 22 s on 4 vCPUs (AMD EPYC).", "r²SCAN single point (7 atoms, 576 k-points): 19 s on 4 vCPUs (AMD EPYC).", "Together these used 5.7 vCPU-minutes."]}}